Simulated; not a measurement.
{"series": "The Rh vacancy on RhSi (MnP type)", "what_changes": "the face", "about": "These values are gathered from the members' own records, and the series may have further members that aren't given here. A pair of members is compared in the methods that have both. The methods disagree on it if two put it in opposite orders, each by more than any stated margin, and it's otherwise too close to tell if one is within that margin. Signs are counted likewise. A percentage is null where the mean size is within the margin. Agreement between methods doesn't show that they're right.", "quantities": [{"quantity": "its migration barrier in the easiest direction, in eV", "methods_and_checks": ["Plane-wave DFT, on the structures of each member's meta-GGA, which began from a learned potential's search. PBEsol and RPBE are single points. A migration barrier is the highest saddle of the lowest route found on which the defect advances without end, over the lowest form that has the same atoms, which needn't lie on that route. The faces are bare and relaxed, and are ideal cuts unless a note says otherwise. A plane's energy here is the mean of an ideal cut's two sides, so a single face of another plane can be lower. This method missed its lab check. The main method differed from 11 measured barriers of a metal's own adatom, on faces of Al, Cu, Ir, Rh and W, by 22% on average (9 too high), and gave no value for 1 more. Our limit for passing is 20%. Vacancies, formation energies and compounds' faces are unchecked."], "members": [{"member": "(001)", "note": "Its cell has 144 sites. The potential's search left paths untried or unsettled that might be lower. Its lowest form, or one on its route, disturbs atoms half a cell apart, and so feels its own image. A larger cell could change its energies by more than in our tests. No wider cell was run, for its cost. From r²SCAN with 96 sites to r²SCAN with the 144 that are used, its effective formation energy goes from -0.09 to -0.31 eV. That may come from the cell, or from a form or route that one search missed. In r²SCAN the Rh vacancy on (001) forms for under 0.15 eV, so in equilibrium this face wouldn't stay as it was cut. In r²SCAN the Si adatom on (001) forms for under 0.15 eV, so in equilibrium this face wouldn't stay as it was cut. In r²SCAN the Si vacancy on (001) forms for under 0.15 eV, so in equilibrium this face wouldn't stay as it was cut."}, {"member": "(001), reconstructed in a doubled cell", "note": "Its cell has 96 sites. In r²SCAN the Rh vacancy on (001) rests at 0 K as Si vacancy and Si on Rh's site, which is 0.30 eV lower, and its barrier counts from there. Its face's top atoms have shifted, to a form that DFT puts under the ideal cut. In r²SCAN the Si vacancy on (001) forms for under 0.15 eV, so in equilibrium this face wouldn't stay in this form.", "r²SCAN": 1.13, "PBEsol": 1.11, "RPBE": 1.0}, {"member": "(010)", "note": "Its cell has 96 sites. The potential's search left paths untried or unsettled that might be lower.", "r²SCAN": 1.01, "PBEsol": 1.04, "RPBE": 0.85}, {"member": "(011)", "note": "Its cell has 112 sites. The potential's search left paths untried or unsettled that might be lower across [100].", "r²SCAN": 2.02, "PBEsol": 2.06, "RPBE": 1.79}, {"member": "(101)", "note": "Its cell has 120 sites. Its face's top atoms have shifted, to a form that DFT puts under the ideal cut. The potential's search left paths untried or unsettled that might be lower across [010].", "r²SCAN": 1.87, "PBEsol": 1.91, "RPBE": 1.67}]}, {"quantity": "its activation energy in the easiest direction, with its effective formation from the bulk at the exact composition, in eV", "methods_and_checks": ["Plane-wave DFT, on the structures of each member's meta-GGA, which began from a learned potential's search. PBEsol and RPBE are single points. A migration barrier is the highest saddle of the lowest route found on which the defect advances without end, over the lowest form that has the same atoms, which needn't lie on that route. The faces are bare and relaxed, and are ideal cuts unless a note says otherwise. A plane's energy here is the mean of an ideal cut's two sides, so a single face of another plane can be lower. This method missed its lab check. The main method differed from 11 measured barriers of a metal's own adatom, on faces of Al, Cu, Ir, Rh and W, by 22% on average (9 too high), and gave no value for 1 more. Our limit for passing is 20%. Vacancies, formation energies and compounds' faces are unchecked."], "members": [{"member": "(001), reconstructed in a doubled cell", "note": "Its cell has 96 sites. In r²SCAN the Rh vacancy on (001) rests at 0 K as Si vacancy and Si on Rh's site, which is 0.30 eV lower, and its barrier counts from there. Its face's top atoms have shifted, to a form that DFT puts under the ideal cut. In r²SCAN the Si vacancy on (001) forms for under 0.15 eV, so in equilibrium this face wouldn't stay in this form.", "r²SCAN": 2.17, "PBEsol": 2.16, "RPBE": 1.89}, {"member": "(010)", "note": "Its cell has 96 sites. The potential's search left paths untried or unsettled that might be lower.", "r²SCAN": 1.81, "PBEsol": 1.89, "RPBE": 1.58}, {"member": "(011)", "note": "Its cell has 112 sites. The potential's search left paths untried or unsettled that might be lower across [100].", "r²SCAN": 3.42, "PBEsol": 3.53, "RPBE": 3.09}, {"member": "(101)", "note": "Its cell has 120 sites. Its face's top atoms have shifted, to a form that DFT puts under the ideal cut. The potential's search left paths untried or unsettled that might be lower across [010].", "r²SCAN": 3.01, "PBEsol": 3.16, "RPBE": 2.71}], "agreement": {"margin": 0.05, "all methods": {"on_each_member's_sign": {"agree": 4, "disagree": 0}, "on_each_pair's_order": {"agree": 6, "disagree": 0}}, "PBEsol against r²SCAN": {"on_each_member's_sign": {"agree": 4, "disagree": 0}, "on_each_pair's_order": {"agree": 6, "disagree": 0}, "mean_difference": 0.0825, "mean_absolute_difference_as_percent_of_the_mean_size": 3.4, "mean_absolute_difference_in_changes_between_members_as_percent_of_their_mean_size": 9.0}, "RPBE against r²SCAN": {"on_each_member's_sign": {"agree": 4, "disagree": 0}, "on_each_pair's_order": {"agree": 6, "disagree": 0}, "mean_difference": -0.285, "mean_absolute_difference_as_percent_of_the_mean_size": 11.0, "mean_absolute_difference_in_changes_between_members_as_percent_of_their_mean_size": 5.6}}}]}